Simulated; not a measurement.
{"formula": "K5AuP2", "space_group": "P6_3/mmc", "property": "point defect", "of": {"defect": "interstitial H"}, "method": {"name": "DD-RSH-CAM supercell at one k-point, with the atoms held where r²SCAN+rVV10 left them after a search in PBEsol, and corrected for its size", "program": "VASP 6.6.1, with our DFT code for the band gap and the permittivities, and pydefect 0.10.1 for the correction", "known_error": "Hydrogen's levels were 0.13 eV from measured ones on average in eight semiconductors."}, "notes": ["Charges from +1 to −3 were calculated, in a supercell of 48 atoms whose images lie 9.7 Å apart. There, at one mean-value k-point, away from Γ, VASP relaxed 16 defect structures with PBEsol, and then, with r²SCAN+rVV10, the best at each charge that the defect held. A relaxation stops, often at its first step in the second functional, once it is predicted to gain under 4 meV more in the first or 8 meV in the second, and that gain is counted. One that runs out of steps may have up to 50 meV left. The size correction (after Kumagai and Oba) uses a static permittivity of 7.5 to 19.8 by axis.", "VASP then ran DD-RSH-CAM on four of the defect's structures and on the perfect cell, with the atoms held. Those are the states that were stable in r²SCAN or might become so, and the hybrid hasn't tested any other charge. The valence-band top is the perfect cell's highest level, moved by r²SCAN's step from its k-point to the true top, and the gap of 1.7 eV is DD-RSH-CAM's by our DFT code. These values leave out spin–orbit coupling, which hardly changes the ground state's gap. DD-RSH-CAM's share of exact exchange falls from 100% at short range to 19% at long range, which is the inverse of the crystal's electronic permittivity, and is half way between at 0.4 Å. Where a band edge is made of d levels whose shell isn't full, DD-RSH-CAM's gap can be far too wide: by 1 to 3 eV in the monoxides from MnO to NiO (Liu et al., 2020, J. Phys.: Condens. Matter 32, 015502). In our tests it is 0.7 eV too wide in TiO₂, whose shell is empty, and in LiCoO₂, whose cobalt has no moment, it is 6.5 eV where HSE06 gives 4.2.", "Only its likeliest places were calculated, so a lower one may have been missed. Only the nearest neighbours are listed, so longer bonds may be left out."], "caution": "Some of these results are doubtful; see the notes after them.", "structure": {"cell": {"a": 5.597, "c": 18.645}, "sites": [["K", "2c", "1/3", "2/3", 0.25], ["K", "4e", 0, 0, 0.1466], ["K", "4f", "1/3", "2/3", 0.049], ["Au", "2d", "1/3", "2/3", 0.75], ["P", "4f", "1/3", "2/3", 0.6221]], "relaxed_in": "r²SCAN+rVV10", "starting_structure": "a measured one from the Crystallography Open Database"}, "values": {"host_band_gap_eV": 1.69, "stable_charges": [1, -1], "transition_levels": [{"charges": "+1/-1", "above_valence_band_eV": 1.19, "below_conduction_band_eV": 0.51}]}, "ground_state": {"method": "r²SCAN+rVV10", "program": "our DFT code", "energy_above_hull_meV_per_atom": 0, "magnetic_order": "none"}, "notes_on_the_results": {"notes": ["As the Fermi level rises through the gap, the defect's charge goes from +1 to −1. (+1/−1) lies 1.19 eV above the valence-band top and 0.51 eV below the conduction-band bottom. It takes more than one electron at once (negative U), and there the charge 0 lies 0.47 eV higher by a hydrogen-like estimate.", "Counting from the valence-band top, the study from r²SCAN+rVV10's energies, in HSE06's gap of 1.2 eV, has (+1/−1) unsettled at 0.63 eV.", "At a charge of +1, it has 1 P at 1.45 Å. At a charge of −1, it has 4 K at 2.56 to 3.03 Å.", "The remaining notes are on the crystal's structure and ground state.", "At its size, the gap in r²SCAN+rVV10 is typically 20 to 40% too narrow, by our tests, and can be under half the real one."]}, "run_times": {"this_property": ["Our DFT code, r²SCAN DFPT permittivity and Born charges with their ground state (16 atoms, 72 k-points, further k-points of its own for the field's response): 51 s on 16 vCPUs (AMD EPYC).", "Our DFT code, RPA@r²SCAN dielectric matrix at one q-point with its ground state (16 atoms, 4 k-points, 2,110 empty bands, 100 eV screening cutoff): 70 s on 16 vCPUs (AMD EPYC).", "Our DFT code, DD-RSH-CAM single point (16 atoms, 50 k-points): 93 s on 32 vCPUs (Intel Xeon).", "Our DFT code, DD-RSH-CAM's screened stand-in single point with band energies (16 atoms, 50 k-points, bands at 1 k-point): 2.0 min on 32 vCPUs (Intel Xeon).", "Our DFT code, r²SCAN single point, 2 runs (16 atoms): 14 s (32 k-points) and 22 s (98 k-points) on 4 vCPUs (AMD EPYC).", "Our DFT code, r²SCAN single point with band energies (16 atoms, 72 k-points, bands at 47 k-points): 10 s on 16 vCPUs (AMD EPYC).", "Our DFT code, r²SCAN single point with band energies (16 atoms, 72 k-points, bands at 8 k-points): 22 s on 4 vCPUs (AMD EPYC).", "Our DFT code, HSE06 single point with band energies (16 atoms, 50 k-points, bands at 1 k-point): 73 s on 32 vCPUs (AMD EPYC).", "Our DFT code, r²SCAN single point with band energies (16 atoms, 54 k-points, bands at 4 k-points): 12 s on 4 vCPUs (AMD EPYC).", "Our DFT code, r²SCAN DFPT Γ-point phonons, permittivity and Born charges with their ground state (16 atoms, 72 k-points, further k-points of its own for the field's response): 91 s on 16 vCPUs (AMD EPYC).", "Our DFT code, r²SCAN DFPT Γ-point phonons with their ground state (16 atoms, 243 k-points): 1.7 min on 16 vCPUs (AMD EPYC).", "pydefect, finite-size charge corrections, 20 runs: 2 to 4 s each on 4 vCPUs, summing to 56 s.", "Its runs, timed or not, include those on the perfect crystal, and the semilocal search for the defect's structures."]}}